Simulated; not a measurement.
{"formula": "Ca5(PO4)3F", "space_group": "P6_3/m", "property": "spin–orbit splittings at the band edges", "method": {"name": "r²SCAN with spin–orbit coupling", "program": "dft", "known_error": "In our tests on 11 semiconductors with no atom heavier than tellurium, r²SCAN's split-off energies were typically 5% under the measured ones (in Carrier and Wei, arXiv:cond-mat/0403409), while its gaps are usually too narrow, and its spin splittings have had only one test against measurement (Sakano et al., arXiv:1205.3005)."}, "notes": ["The bands, and so the gap, were made self-consistent with spin–orbit coupling, with no atom moved.", "The crystal has an inversion, which with time reversal keeps every level twofold, so no band's spins are split.", "Coordinates of k are in the reciprocal axes of the conventional cell.", "The remaining notes are on the crystal's structure and ground state.", "The gap in r²SCAN is typically 20 to 30% too narrow, by our tests."], "values": {"r²SCAN_gap_without_the_coupling_eV": 6.41, "r²SCAN_gap_with_the_coupling_eV": 6.41, "valence_top_at": "near k = (0.17, 0.17, 0)", "conduction_bottom_at": "Γ", "valence_spin_splitting_meV": 0, "valence_spin_splitting_coefficient_α_eV_Å": 0, "conduction_spin_splitting_meV": 0, "conduction_spin_splitting_coefficient_α_eV_Å": 0}, "structure": {"cell": {"a": 9.365, "c": 6.869}, "sites": [["Ca", "4f", "1/3", "2/3", 0.0009], ["Ca", "6h", 0.0053, 0.2478, 0.25], ["P", "6h", 0.3986, 0.3686, 0.25], ["O", "6h", 0.1576, 0.6727, 0.25], ["O", "6h", 0.5333, 0.1225, 0.25], ["O", "12i", 0.0856, 0.3415, 0.5696], ["F", "2a", 0, 0, 0.25]], "relaxed_in": "r²SCAN", "starting_structure": "a measured one from the Crystallography Open Database"}, "ground_state": {"method": "r²SCAN", "program": "dft", "energy_above_hull_meV_per_atom": 0, "magnetic_order": "none"}, "notes_on_the_results": {"notes": ["Without the coupling, neither edge is a threefold level that lies clear of the other bands, so no split-off energy is given."]}, "run_times": {"this_property": ["r²SCAN+SOC single point with band energies (42 atoms, 36 k-points, with a search for the band edges over many further k-points): 34 s on 16 vCPUs (AMD EPYC)."]}}